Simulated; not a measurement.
{"formula": "Cs2Co3S4", "space_group": "Ibam", "property": "effective masses", "method": {"name": "r²SCAN without spin–orbit coupling or phonons, as the bare bands' conductivity masses, averaged over each edge's carriers at 300 K", "program": "The DFT code and BoltzTraP2 26.3.1", "known_error": "We have no test on magnets, whose masses depend strongly on the functional."}, "notes": ["A carrier's mass is the harmonic mean over directions.", "The distance to the next band is the least at one k-point, among the states within 0.1 eV of the edge.", "The moments are held in their order, which a real crystal may have lost at 300 K. Another order, even of nearly the same energy, can halve or double a heavy mass.", "Values are capped at 50 mₑ. A heavier mass is only rough, and the interpolation's noise can make it far too light.", "Coordinates of k are in the reciprocal axes of the conventional cell.", "The remaining notes are on the crystal's structure and ground state.", "r²SCAN's large moments can open a gap in a chalcogenide or pnictide of Fe, Co or Ni that is really a metal, as FeSe is, though a real gap may also be over twice as wide.", "r²SCAN can choose the wrong magnetic order, or give one to a crystal that really has none."], "caution": "Some of these results are doubtful; see the notes after them.", "values": {"electron_mass_mₑ": 2.5, "electron_masses_by_direction_mₑ": {"along a": 1.0, "along b": 5.1, "along c": "over 50"}, "electron_density_of_states_mass_mₑ": 4.3, "effective_density_of_conduction_states_at_300_K_per_cm3": 2.2e+20, "conduction_bottom_at": "near k = (0, 0.52, 0)", "distance_to_the_next_conduction_band_of_its_spin_eV": 0.06, "hole_mass_mₑ": 2.2, "hole_masses_by_direction_mₑ": {"along a": 1.2, "along b": 1.9, "along c": "over 50"}, "hole_density_of_states_mass_mₑ": 4.2, "effective_density_of_valence_states_at_300_K_per_cm3": 2.1e+20, "valence_top_at": "zone-boundary point k = (0.5, 0, 0.5)", "distance_to_the_next_valence_band_of_its_spin_eV": 0.07}, "structure": {"cell": {"a": 5.679, "b": 11.233, "c": 13.86}, "sites": [["Cs", "8j", 0.2357, 0.3789, 0], ["Co", "4a", 0, 0, 0.25], ["Co", "8g", 0, 0.2656, 0.25], ["S", "16k", 0.2233, 0.133, 0.1616]], "relaxed_in": "r²SCAN", "starting_structure": "a measured one from the Crystallography Open Database"}, "ground_state": {"method": "r²SCAN", "program": "dft", "energy_above_hull_meV_per_atom": 0, "magnetic_order": "antiferromagnetic"}, "notes_on_the_results": {"notes": ["Electrons, whose edge lies at a point near k = (0, 0.52, 0): 1.01 mₑ along a, 5.06 along b and 85 along c, with a harmonic mean of 2.50. Their density-of-states mass, with all bands and valleys, is 4.28 mₑ. At the edge's own wavevector, the next band of its spin lies 0.17 eV higher. Among the states within 0.1 eV of the edge, that vertical distance falls to about 0.06 eV.", "Holes, whose edge lies at the zone-boundary point k = (0.5, 0, 0.5): 1.20 mₑ along a, 1.87 along b and 1400 along c, with a harmonic mean of 2.19. Their density-of-states mass, with all bands and valleys, is 4.15 mₑ. At the edge's own wavevector, the next band of its spin lies 0.15 eV lower. Among the states within 0.1 eV of the edge, that vertical distance falls to about 0.07 eV.", "HSE06 puts the conduction bottom at zone-boundary point k = (0, 0, 1), so the electrons' masses may differ from these.", "The gap of these bands, 0.73 eV, is well under HSE06's, 2.61, but HSE06 can overstate the gaps of such compounds, so either may be the nearer.", "The remaining notes are on the crystal's structure and ground state.", "Learned potentials relaxed some other structures of this formula and put them higher, and DFT didn't calculate them, so one may still be lower.", "A non-collinear magnetic order, of which none was calculated, is likely to be lower."]}, "run_times": {"this_property": ["r²SCAN single point with band energies, 6 runs (18 atoms, 96 k-points, spin-polarised): from 26 s (bands at 2 k-points) to 1.9 min (bands at 197 k-points) on 16 vCPUs (AMD EPYC), summing to 8.2 min.", "BoltzTraP2, band interpolation and Boltzmann transport (18 atoms, 14 bands, 424 irreducible k-points): 6 s on 4 vCPUs (AMD EPYC).", "Together these used 2.2 vCPU-hours."]}}